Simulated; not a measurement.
{"formula": "ZnWF6", "space_group": "R-3", "property": "Bader charges", "method": {"name": "r²SCAN+U (U = 3 eV on W), with Bader's analysis of the density", "program": "our DFT code", "known_error": "In our tests on over 100 crystals, our DFT code's and VASP's mean charges of an element differed by 0.01 e in the median, and by about 0.3 e at most, in perchlorates, where our DFT code's match a calculation with all the electrons."}, "notes": ["A Bader charge is not an oxidation state: in a salt it's usually smaller, and in an alloy it also counts how the atoms share the space.", "Our own script averages the atoms' charges, and gives any maximum of the density on a bond between two like atoms of a non-metal or metalloid to those atoms.", "The values leave out spin–orbit coupling.", "The remaining notes are on the crystal's structure and ground state.", "The gap in r²SCAN+U may be too narrow, but a U on Mo or W can also open a gap in a crystal that is really a metal.", "The magnetic orders were compared without spin–orbit coupling, which is strong on W, and can change which is lowest.", "r²SCAN+U can choose the wrong magnetic order, or give one to a crystal that really has none."], "caution": "The crystal's structure or ground state is in some doubt; see the notes after the results.", "values": {"mean_charges_e": {"Zn": 1.57, "W": 2.78, "F": -0.73}, "mean_basin_volumes_Å3": {"Zn": 8.4, "W": 11.2, "F": 14.3}}, "structure": {"cell": {"a": 5.075, "c": 14.202}, "sites": [["Zn", "3a", 0, 0, 0], ["W", "3b", 0, 0, 0.5], ["F", "18f", 0.0069, 0.3712, 0.2503]], "relaxed_in": "r²SCAN+U (U = 3 eV on W)", "starting_structure": "a calculated one from the Materials Project"}, "ground_state": {"method": "r²SCAN+U", "program": "our DFT code", "energy_above_hull_meV_per_atom": 0, "magnetic_order": "ferromagnetic", "kind_of_order_is_decided_in_this_method": false}, "notes_on_the_results": {"notes": ["The remaining notes are on the crystal's structure and ground state.", "The magnetic order is undecided, since the lowest states are too close to rank with confidence.", "The gap depends on the order: in r²SCAN+U and on the same k-points, another state, with opposed spins and no net moment, has a gap that is 0.05 eV wider."]}, "run_times": {"this_property": ["Our DFT code, r²SCAN+U single point with Bader charges (8 atoms, 8×8×8 k-mesh, spin-polarised): 15 s on 16 vCPUs (AMD EPYC)."]}}